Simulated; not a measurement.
{"formula": "UWB4", "space_group": "Pbam", "property": "magnetic ground state among collinear orders", "method": {"name": "r²SCAN", "program": "dft", "known_error": "On compounds of Ce, Yb and the actinides in our tests, it told rightly whether a magnet has a net moment or is an antiferromagnet in 29 of 41, and gave moments to 30 of 43 that have no magnetic order. Its competing phases and elements may have used any of our builds. Put on one zero, their energies agreed within 0.13 meV per atom in nine of ten, but about one magnetic run in fifty ended in another state."}, "notes": ["The moments are spins alone, and a site's is that within a sphere whose radius is about 0.4 of its atom's shortest bond.", "The values with spin–orbit coupling rest on a further run, with no atom moved and the spins started along c. All the others leave it out. A small change in an actinide's spin doesn't show that the coupling matters little.", "A partly filled 5f shell has several states in r²SCAN, and a calculation can end in one that is up to 0.1 eV per atom above the lowest, with another gap and another ranking of the magnetic orders. In our tests, r²SCAN's volumes for metals with moments on uranium ran from 4% too small to 7% too large.", "The moments on uranium are the spins alone, without the orbital moment, which opposes the spin and is usually as large or larger. The real moments on uranium, and their order, may be quite different, and in many such metals they vanish.", "The fillings of the 5f orbitals in these states weren't compared, so some of the difference between them may not be a coupling of the spins.", "DFT can miss strong correlation in the 5f bands of uranium, so the real states at the Fermi level may be quite different.", "r²SCAN can give a metal moments that are too large, or that the real one lacks, and can choose the wrong order."], "caution": "Some of these results are doubtful; see the notes after them.", "structure": {"cell": {"a": 5.976, "b": 11.595, "c": 3.664}, "sites": [["U", "4g", 0.1277, 0.1501, 0], ["W", "4g", 0.1341, 0.4104, 0], ["B", "4h", 0.0258, 0.6928, 0.5], ["B", "4h", 0.1159, 0.5472, 0.5], ["B", "4h", 0.1331, 0.967, 0.5], ["B", "4h", 0.2119, 0.8118, 0.5]], "relaxed_in": "r²SCAN", "starting_structure": "a calculated one from the Materials Project"}, "values": {"magnetic_order": "antiferromagnetic", "kind_of_order_is_decided_in_this_method": true, "net_moment_μB_per_formula_unit": 0.0, "site_moments_μB": {"U": [1.56, -1.56]}, "with_spin_orbit": {"sizes_of_spin_moments_μB": {"U": 1.3}}, "without_it_on_the_same_k_points": {"sizes_of_spin_moments_μB": {"U": 1.55}}, "list_of_orders": [{"order": "the ground state's order (spins opposed in all of the U–U pairs at 3.67 Å, all at 3.78 Å and none at 5.98 Å)", "energy_meV_per_magnetic_atom": -18.5}, {"order": "spins opposed in all of the U–U pairs at 3.67 Å, 2/3 at 3.78 Å and half at 5.98 Å", "energy_meV_per_magnetic_atom": -10.3}, {"order": "spins opposed in all of the U–U pairs at 3.67 Å, 2/3 at 3.78 Å and 3/4 at 5.98 Å", "energy_meV_per_magnetic_atom": -10.2}, {"order": "parallel spins", "energy_meV_per_magnetic_atom": 0}]}, "ground_state": {"method": "r²SCAN", "program": "dft", "energy_above_hull_meV_per_atom": 0}, "notes_on_the_results": {"notes": ["By their coarse meshes of k-points, the list's energies can be several meV off.", "Spins are opposed in all of the U–U pairs at 3.66 Å and in all at 3.78 Å.", "This is the lowest state found from 14 collinear starts. The list's distances and energies, per U, are from rougher runs with fewer k-points, on the structure relaxed from parallel spins. With the two compared states relaxed and with the full k-points, this state lies 20 meV per U below parallel spins. The list leaves out further states, from +12.1 up."]}}